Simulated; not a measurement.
{"formula": "HfTiCoIn", "space_group": "P4mm", "property": "magnetic ground state among collinear orders", "method": {"name": "r²SCAN", "program": "dft", "known_error": "On metals of V to Ni other than oxides and halides in our tests, it told rightly whether a magnet has a net moment or is an antiferromagnet in 82 of 96, made strong magnets' net moments 14% too large on average, and gave moments to 13 of 22 that have no magnetic order. Its competing phases and elements may have used any of our builds. Put on one zero, their energies agreed within 0.13 meV per atom in nine of ten, but about one magnetic run in fifty ended in another state."}, "notes": ["The moments are spins alone, and a site's is that within a sphere whose radius is about 0.4 of its atom's shortest bond.", "The values with spin–orbit coupling rest on a further run, with no atom moved and the spins started along c. All the others leave it out.", "The polarisation is averaged over about 0.1 eV.", "Moments that are too large can reverse the polarisation's sign, as they do in iron.", "r²SCAN puts the magnetic metals Cr, Fe and Co too low in energy beside many of their compounds, so one that has been made can seem unstable, most of all where that element is among its competing phases.", "In our tests r²SCAN made most magnetic metals' net moments too large, a few by over half. A weak moment can be several times too large, and even a large one may not be real."], "caution": "Some of these results are doubtful; see the notes after them.", "values": {"magnetic_order": "ferromagnetic", "kind_of_order_is_decided_in_this_method": false, "net_moment_μB_per_formula_unit": 2.11, "magnetisation_T": 0.35, "site_moments_μB": {"Hf": 0.04, "Ti": 0.36, "Co": 1.64}, "spin_polarisation_at_fermi_level_percent": 44, "with_spin_orbit": {"sizes_of_spin_moments_μB": {"Ti": 0.37, "Co": 1.63}, "net_spin_moment_μB_per_formula_unit": 2.11}, "without_it_on_the_same_k_points": {"sizes_of_spin_moments_μB": {"Ti": 0.36, "Co": 1.64}, "net_spin_moment_μB_per_formula_unit": 2.11}, "list_of_orders": [{"order": "parallel spins", "energy_meV_per_magnetic_atom": 0}, {"order": "spins opposed in 1/4 of the Co–Co pairs at 3.16 Å, half at 4.47 Å and none at 6.99 Å", "energy_meV_per_magnetic_atom": 7.7}, {"order": "spins opposed in half of the Co–Co pairs at 3.16 Å, half at 4.47 Å and none at 6.99 Å", "energy_meV_per_magnetic_atom": 17.0}, {"order": "spins opposed in half of the Co–Co pairs at 3.16 Å, all at 4.47 Å and all at 6.99 Å", "energy_meV_per_magnetic_atom": 17.4}, {"order": "spins opposed in all of the Co–Co pairs at 3.16 Å, none at 4.47 Å and none at 6.99 Å", "energy_meV_per_magnetic_atom": 36}]}, "structure": {"cell": {"a": 3.164, "c": 6.976}, "sites": [["Hf", "1a", 0, 0, 0], ["Ti", "1a", 0, 0, 0.4282], ["Co", "1b", 0.5, 0.5, 0.234], ["In", "1b", 0.5, 0.5, 0.6977]], "relaxed_in": "r²SCAN", "starting_structure": "a calculated one from the Alexandria database"}, "ground_state": {"method": "r²SCAN", "program": "dft", "energy_above_hull_meV_per_atom": 77}, "notes_on_the_results": {"notes": ["By their coarse meshes of k-points, the list's energies can be several meV off.", "The magnetic order is undecided, since the lowest states are too close to rank with confidence. One of them has opposed spins and no net moment, and the values are for another.", "This is the lowest state found from 14 collinear starts. The list's distances and energies, per Co, are from rougher runs with fewer k-points, on the structure relaxed from parallel spins. With the two compared states relaxed and with the full k-points, the best other state lies 0.6 meV per Co higher. The best other state turns over less often than the simplest orders do, as with two layers up and two down, or unevenly, as with one spin in four. Against parallel spins, the lowest of the simplest lies at +15.0 meV per Co with the full k-points. The list leaves out further states, from +23 up.", "By our own fit to the orders' energies, the couplings compete. So a non-collinear order, which this search leaves out, may be lower."]}}